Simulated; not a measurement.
{"formula": "MnSe", "space_group": "F-43m", "property": "a calculation that gave no result", "of": {"calculation": "magnetocrystalline anisotropy", "settings": {"functional": "r2SCAN", "self-consistent": false}}, "method": {"name": "magnetocrystalline anisotropy, for the crystal as relaxed in r²SCAN", "program": "dft"}, "notes": ["The remaining notes are on the crystal's structure and ground state.", "r²SCAN can choose the wrong magnetic order, or give one to a crystal that really has none."], "caution": "The crystal's structure or ground state is in some doubt; see the notes after the results.", "structure": {"cell": {"a": 5.841}, "sites": [["Mn", "4a", 0, 0, 0], ["Se", "4c", 0.25, 0.25, 0.25]], "relaxed_in": "r²SCAN", "starting_structure": "a measured one from the Crystallography Open Database"}, "ground_state": {"method": "r²SCAN", "program": "dft", "energy_above_hull_meV_per_atom": 0, "magnetic_order": "antiferromagnetic"}, "notes_on_the_results": {"notes": ["The anisotropy is not settled, since the spins' response to spin–orbit coupling comes out unstable. An unstable response may be the method's fault, or the calculated collinear order may be no minimum.", "The remaining notes are on the crystal's structure and ground state.", "In its magnetic order, a distortion strains the crystal by up to 0.4%, which is averaged out in the structure that is given.", "Without a U, the gap in r²SCAN of a compound with moments on an open d shell can be several times too narrow."]}, "run_times": {"this_calculation": ["r²SCAN single point with force-theorem magnetic anisotropy, stopped by an error, 3 runs (8 atoms, 75 k-points, spin-polarised): 17 to 30 s each on 16 vCPUs (AMD EPYC), summing to 68 s."]}}